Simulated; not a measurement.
{"film": "Mo", "face": "Mo(110)", "precursor": "Mo(CO)6", "co_reactants": ["O2", "NH3"], "about": "A calculated cycle of thermal atomic layer deposition (ALD), in growth on one face of the film itself, so it says nothing of nucleation on another material. Its values are calculated, and use a measurement only where they say so. The precursor and the process may never have been tried, and volatility wasn't calculated. * marks an adsorbed species, (g) a gas and (s) a solid. Formulas show which atoms are joined, and no multiple bonds.", "caveat": "In rev-vdW-DF2's tests of this slab with Cl, CO and an adatom, a finer k-mesh than the energies' moved an energy of adsorption by up to 0.03 eV (1.5%), a wider cell (where the site was the same) by 0.02 eV (0.8%), and more held layers by 0.02 eV (0.9%), where the percentages are of those energies' mean size.", "series": ["Thermal ALD on Mo(110) with O2 and then NH3, in which the metal's precursor changes", "Thermal ALD on Mo(110) from Mo(CO)6, in which the co-reactant changes", "Thermal ALD from Mo(CO)6 and O2 and then NH3, in which the film or its face changes"], "conditions": "Mo(CO)6 at 10 Pa for 2 s, then O2 at 100 Pa for 10 s, then NH3 at 100 Pa for 10 s, each followed by 5 s in vacuum.", "method": {"slab": "The slab was cut from the crystal at rev-vdW-DF2's lattice (a = 3.149 Å), and is 6.7 Å thick, with its lowest 50% of atoms held.", "dft": "Plane-wave PAW DFT in our DFT code. Each adsorbed fragment and each step was calculated alone on a slab about 11 to 14 Å wide. Learned potentials proposed poses and paths, and rev-vdW-DF2 gave the structures and the adsorbates' harmonic vibrations. r²SCAN+rVV10, optB88-vdW and RPBE are single points on those. optB88-vdW is close kin to rev-vdW-DF2, so their agreement shows little. RPBE has no dispersion, and can leave a molecule unbound on those structures, which acts as a false barrier to its landing, so its kinetics means little for bulky precursors.", "network": "The steps were listed by rule: the loss of each ligand, the scissions of small fragments, chosen transfers of H and of ligands, and the ways to volatile products. A step outside that list may be faster. A metal complex or silane that any of our cycles doses is taken only in the pose in which it lands, even where a step makes it on the face. Some have a form that is lower by 0.2 to about 2 eV, so such a step can be far too slow. No step here joins C* to C2*, which can matter. ", "rates": "Harmonic transition-state theory, on the adsorbates' own modes less a saddle's lowest, with those under 50 cm⁻¹ raised to that, and ideal gases with their full entropy. There's no tunnelling, and equivalent paths count once. Diffusion and a molecule's landing in its adsorbed state are assumed to have no barrier. An atom joins or leaves a solid, with no barrier, as a bare adatom. On a flat face a lone one usually lies well above the solid, so the last ligand may leave more easily at a real step or island. A metal atom can also do so with one of the face's O, as at a kink, and in a further run with one halogen. Either can give etching, which may or may not be real. Where DFT's layers of a compound film's own elements, or of Al or Zn, gather into islands, atoms also pass straight between those and the solids, which can speed etching as well as growth, though a step's values are a lone adatom's. Other atoms first have to leave theirs.", "simulation": "Our own mean-field rate equations, with 15 sites a nm² and nothing fitted to measurements, ran from the clean face for up to 100 cycles. Residues can go on building up for thousands, so even a growth that isn't marked as still changing may later fall, or stop. By-products never return, one with a metal, Si or B but no C or H leaves no faster than its vapour pressure in that functional allows (where it isn't also a reactant, and the calculated solids and 100 Pa of O2 can make it up; RPBE's is often many powers of ten above the others', and can give false etching), and the face keeps its structure. In a cycle, residues stay on top and block the face, and a solid that their chemical potentials favour is only noted. The precursor was also run by itself, on the steps that all its cycles on this face share, and once more with its metal's carbides, nitrides, oxides and phosphides free to grow and one atomic layer of the film within reach. Any carbon of its own can also become graphite, with no barrier, in a third such run, and in no other. In those three its own O, and its N except on a nitride, are crowded as its other fragments are. No other solid has a surface of its own, so the model can miss the growth of an oxide that ends a real window. The cycles ended sooner only where they repeated exactly, or were very slow to integrate. Any others are marked as still changing if their deposit varied by over 5% plus 0.005 atoms a nm² in the last 30, unless they swing. A swing's mean can depend on the time steps. Bare foreign adatoms that are under 1e-20 a site name no solid, unless the face also holds islands of them, or bare carbon chains.", "crowding": "A fragment's binding weakens as in DFT's layers of it, or of one with the same two or more atoms other than H, and steeply beyond the densest, which a small cell can make too sharp for a large ligand. Any other, and NH3, is raised by the layer's spreading pressure times its van der Waals footprint, and if it's volatile by at most its binding. Any attraction in DFT's layers is left out, unless single atoms gather into islands. A gas with a calculated vapour pressure counts as volatile above 1e-4 Pa, a sharp switch that can itself start or stop the growth. Only this cycle's own layers lend their curves, so another cycle on this face may crowd the same fragment differently. A molecule that may lie on top of the layer takes almost no room, so one that evaporates slowly can pile up past a layer. A metal complex's saddle is raised as its reactants are, and any other by the mean of its two sides. There are no hydrogen bonds between unlike species, so NH3 and H2O are hindered too much. In 5678 of our rev-vdW-DF2 calculations of a fragment or a saddle in a layer of another, made after this rule was chosen, the mean rise was 0.52 eV, and 0.80 eV by this rule, whose mean error was 0.50 eV (77% of the rises' mean size). 40% of those layers were of O, CO, Cl or F, and 75% on pure metals. A full layer can jam, since a step's products need their whole size in it, which can give a false lack of growth. Growth can be very sensitive to those sizes: making one residue 7% smaller cut one cycle's a hundredfold, and giving fragments that differ only in H their own sizes, in place of one, moved some onsets by over 200 K, in several functionals alike. The model also assumes that H crowds only H, that bare metal atoms crowd only each other, that a co-reactant's own O, N, halogen, Si, B, Al or Zn species crowd only each other (but for O beside a halide or oxide precursor), and that all the rest crowd each other. In DFT's layers those groups do crowd each other. The assumption stands in for a real layer's defects and for reactions on top of it, so the groups' amounts can add up to more than a real face holds. One further run has a single group."}, "checks_against_measurements": ["This model missed our pass mark against published processes (70% of each outcome right, and temperatures within 50 K, better than guessing their median and 75% in order). So did an earlier version, whose cases guided its changes. It ran at its own doses, on flat faces, and is fitted to no case, but wasn't built blind to any. Growth counted, self-limited or not, at any temperature that the paper tried, unless one foreign solid stayed favoured. The figures are rev-vdW-DF2's. Its new cases are too few for a pass. Of 6 processes that grew the metal, it grew it in 3, but all of those are just old cases with one more dose. In 6 that grew an oxide or a nitride, it grew no metal, but nothing else either. For 7 precursors, its temperatures of decomposition were a mean 219 K from the published ones (42% of the absolute temperature; +162 K with its sign), or 120 K (23%; +40 K) if their carbon can become graphite, against 85 K for guessing their median. Many of the published ones are only upper bounds, and one is disputed. On the old cases, which are no test of the changes, it grew the metal in 19 of the 24 that did (RPBE in 4, and rev-vdW-DF2 in 2 if every adsorbate crowds every other), and wrongly in 3 of the 11 that didn't. It was off by 78 K (16%; +58 K) in 18 lowest reported temperatures of growth, against 47 K for guessing, and by 267 K (50%; +255 K) in 8 of decomposition, or 126 K (24%; +37 K) with graphite, against 86 K. Temperatures outside 50 to 650 °C count as those ends, and without graphite 9 of the 15 precursors didn't decompose below 650 °C. Most of the processes that grew the metal burn the ligands of Ru, Rh or Ir, and none confirms the model's growth from a chloride, or of a silicide or an aluminide.", "Against the tabulated enthalpies of 26 whole reactions of 12 precursors (halides, carbonyls and RuO₄), for each molecule of precursor, the mean absolute error was 1.57 eV (47% of the mean size) in rev-vdW-DF2, 1.59 (47%) in r²SCAN+rVV10, 1.94 (57%) in optB88-vdW and 1.76 (52%) in RPBE. Every one was too far uphill in every method, so the methods' spread doesn't show this error. VASP repeated three of them in all but RPBE, and was a further 0.05 to 0.36 eV uphill (2% to 13% of the error). In rev-vdW-DF2, 93 differences between them of over 0.3 eV (5.1 on average) were 15% off, and 95% had the right sign. So rev-vdW-DF2 missed our pass mark (0.5 eV and 15%). For 3 that burn two precursors' ligands, the mean absolute error was 5.53 eV (8.9% of the mean size) in rev-vdW-DF2, 4.46 (7.1%) in r²SCAN+rVV10, 5.67 (9.1%) in optB88-vdW and 4.88 (7.8%) in RPBE. So rev-vdW-DF2 missed our pass mark (the same).", "Against 15 barriers of small molecules on Ru, Rh, Ir and NiAl, derived from measurements (three are those of functionals that match molecular beams, one of them RPBE), the mean absolute error was 0.41 eV (46% of the mean size) in rev-vdW-DF2, 0.50 (55%) in r²SCAN+rVV10, 0.35 (39%) in optB88-vdW and 0.16 (18%) in RPBE. On average rev-vdW-DF2 put the 7 from the gas 0.56 eV (77%) too low, the 5 splittings on the surface 0.29 eV (31%) too low and the 3 recombinations 0.28 eV (22%) too high. In rev-vdW-DF2, 29 differences between them of over 0.2 eV (0.87 on average) were 58% off, and 86% had the right sign. So rev-vdW-DF2 missed our pass mark (0.2 eV and 25%, with differences under 50% off and 85% right in sign). RPBE met it. Trends between faces are barely tested. No measured case had a halogen, a precursor or a large ligand, or was on Mo or a silicide.", "Against 9 binding energies of H, O and small molecules on Ru, Rh and Ir, derived from measurements, the mean absolute error was 0.33 eV (29% of the mean size) in rev-vdW-DF2, 0.49 (43%) in r²SCAN+rVV10, 0.33 (29%) in optB88-vdW and 0.29 (25%) in RPBE. In rev-vdW-DF2, all of them were too strong. RPBE's error is mostly that of NH₃ and two alkanes, which it binds too weakly or not at all. In rev-vdW-DF2, 7 differences between them of over 0.2 eV (0.61 on average) were 25% off, and 100% had the right sign. So rev-vdW-DF2 missed our pass mark (0.2 eV and 25%, with differences under 50% off and 85% right in sign). Trends between faces are barely tested. No measured case had a halogen, a precursor or a large ligand, or was on Mo or a compound."], "this_network": {"fragments": 59, "steps": {"with a saddle": 106, "with no saddle on their lowest proposed path": 1, "with an estimated top": 3}, "layers": 16}, "how_steps_are_given": "Each functional's list is the reaction energy and the barrier (electronic, in eV), and log10 of the rate constant per second at 200, 300 and 400 °C. All are for the bare face, and count from reactants that lie apart, so crowding changes them. A rate is the constant times each reactant's coverage, and a landing's is for one site at its dose's pressure. The bonds and the prefactor are rev-vdW-DF2's, and the prefactor goes with the electronic barrier at 300 °C. The lists of fastest steps rank only scissions, chosen transfers and desorption, and not additions or most other reverse steps, which may be faster.", "cycle": {"simulation": "rev-vdW-DF2's at 100 °C", "outcome": "self-limited growth, with solid MoO2 favoured", "its last cycle's balance for each Mo atom, to two figures, without traces but with side reactions, which an endless supply of gas can make huge": "Mo(CO)6(g) + 2.4 O2(g) → Mo(s) + 4.8 CO2(g) + 1.2 CO(g)", "route": "One closed route along that cycle's net flows, for one unit of Mo. Others run beside it, so its net reaction needn't be the balance. On balance this route takes up no NH3.", "net": {"reaction": "Mo(CO)6(g) + 3 O2(g) → Mo(s) + 6 CO2(g)", "electronic energy, and free energy at 200, 300 and 400 °C with each gas at 1 bar, in eV": {"rev-vdW-DF2": [-14.09, -14.76, -14.92, -15.09], "r²SCAN+rVV10": [-14.12, -14.79, -14.96, -15.12], "optB88-vdW": [-13.81, -14.48, -14.65, -14.81], "RPBE": [-13.82, -14.49, -14.65, -14.82]}, "agreement": "The functionals agree on the sign at 300 °C, where they differ by up to 0.31 eV, or 2% of its mean size.", "by_other_methods": {"about": "Enthalpy at 298 K, partly from measurement. The gases and the solid's free atoms are in each method, in Gaussians, with rev-vdW-DF2's vibrations. The atoms condense by their elements' measured enthalpies of sublimation (CRC Handbook, 2000), and a compound forms from its elements in rev-vdW-DF2. It has no spin–orbit coupling, whose lowering of a heavy atom would put deposition further downhill. No rate or simulation uses it. Against the tabulated enthalpies of 12 reductions of gaseous halides and oxides by H₂, the mean absolute error was 0.46 eV (20% of the mean size) in ωB97M-V, 0.55 (23%) in ωB97M(2) and 0.35 (15%) in CCSD(T). So ωB97M-V missed our pass mark (0.5 eV and 15%). On the 26 reactions by which the slabs' methods were checked, the mean absolute error was 0.72 eV (21% of the mean size) in ωB97M-V, 0.85 (25%) in ωB97M(2) and 0.32 (9.4%) in CCSD(T). On the 3 that burn ligands, the mean absolute error was 1.68 eV (2.7% of the mean size) in ωB97M-V, 1.68 (2.7%) in ωB97M(2) and 0.32 (2.1%) in CCSD(T) (on the 1 that gave a value). No scored case had Rh or Ir.", "enthalpy_at_25_°C_eV": {"CCSD(T)": -14.7, "ωB97M-V": -15.16, "ωB97M(2)": -14.39}}}, "doses": [{"dose": "Mo(CO)6", "sum": "Mo(CO)6(g) + 2 O* → Mo(CO)4* + 2 CO2(g)", "steps": [{"step": "Mo(CO)6(g) → Mo(CO)6*", "rev-vdW-DF2": [-4.69, 0.0, 3.7, 3.7, 3.6], "r²SCAN+rVV10": [-5.26, 0.0, 3.7, 3.7, 3.6], "optB88-vdW": [-4.4, 0.0, 3.7, 3.7, 3.6], "RPBE": [-2.05, 0.0, 3.7, 3.7, 3.6]}, {"step": "Mo(CO)6* → Mo(CO)5* + CO*", "rev-vdW-DF2": [-1.43, 0.08, 11.8, 12.0, 12.1], "r²SCAN+rVV10": [-1.57, 0.11, 11.6, 11.8, 11.9], "optB88-vdW": [-1.34, 0.03, 12.4, 12.5, 12.5], "RPBE": [-1.26, 0.0, 13.0, 13.1, 13.1], "bonds_at_the_saddle": "Mo–C 2.73 Å", "log10_prefactor": 12.7}, {"step": "Mo(CO)5* → Mo(CO)4* + CO*", "rev-vdW-DF2": [-0.79, 0.39, 8.1, 8.9, 9.4], "r²SCAN+rVV10": [-1.03, 0.36, 8.5, 9.2, 9.7], "optB88-vdW": [-0.76, 0.36, 8.4, 9.1, 9.6], "RPBE": [-0.68, 0.33, 8.8, 9.5, 9.9], "bonds_at_the_saddle": "Mo–C 3.11 Å", "log10_prefactor": 12.3}, {"step": "CO* + O* → CO2*", "times": "2", "rev-vdW-DF2": [1.47, 1.74, -5.9, -2.7, -0.4], "r²SCAN+rVV10": [1.56, 1.86, -7.2, -3.8, -1.3], "optB88-vdW": [1.51, 1.76, -6.1, -2.8, -0.5], "RPBE": [1.58, 1.77, -6.2, -2.9, -0.6], "bonds_at_the_saddle": "C–O 1.66 Å", "log10_prefactor": 12.6}, {"step": "CO2* → CO2(g)", "times": "2", "rev-vdW-DF2": [1.55, 1.55, 0.1, 3.0, 5.0], "r²SCAN+rVV10": [1.77, 1.77, -2.2, 1.0, 3.3], "optB88-vdW": [1.54, 1.54, 0.2, 3.1, 5.1], "RPBE": [0.58, 0.58, 10.5, 11.6, 12.3], "log10_prefactor": 16.7}]}, {"dose": "O2", "sum": "Mo(CO)4* + 3 O2(g) → Mo(s) + 4 CO2(g) + 2 O*", "steps": [{"step": "Mo(CO)4* → Mo(CO)3* + CO*", "rev-vdW-DF2": [0.22, 0.37, 8.9, 9.6, 10.1], "r²SCAN+rVV10": [0.22, 0.4, 8.6, 9.3, 9.9], "optB88-vdW": [0.22, 0.32, 9.4, 10.0, 10.5], "RPBE": [0.12, 0.19, 10.8, 11.2, 11.4], "bonds_at_the_saddle": "Mo–C 3.47 Å", "log10_prefactor": 12.9}, {"step": "Mo(CO)3* → Mo(CO)2* + CO*", "rev-vdW-DF2": [0.35, 0.42, 8.8, 9.6, 10.2], "r²SCAN+rVV10": [0.37, 0.45, 8.4, 9.3, 9.9], "optB88-vdW": [0.32, 0.38, 9.2, 9.9, 10.4], "RPBE": [0.21, 0.29, 10.2, 10.7, 11.1], "bonds_at_the_saddle": "Mo–C 2.82 Å", "log10_prefactor": 13.3}, {"step": "Mo(CO)2* → Mo(CO)* + CO*", "rev-vdW-DF2": [0.5, 0.5, 8.6, 9.3, 9.9], "r²SCAN+rVV10": [0.55, 0.55, 8.2, 9.3, 9.9], "optB88-vdW": [0.44, 0.44, 9.0, 9.7, 10.2], "RPBE": [0.39, 0.39, 8.8, 9.6, 10.1], "bonds_at_the_saddle": "Mo–C 3.05 Å", "log10_prefactor": 13.7}, {"step": "Mo(CO)* → Mo* + CO*", "rev-vdW-DF2": [0.2, 0.2, 11.1, 11.5, 11.8], "r²SCAN+rVV10": [0.17, 0.2, 10.9, 11.4, 11.7], "optB88-vdW": [0.16, 0.16, 11.9, 12.1, 12.3], "RPBE": [0.12, 0.12, 12.6, 12.9, 13.1], "bonds_at_the_saddle": "Mo–C 2.77 Å", "log10_prefactor": 13.3}, {"step": "O2(g) → O2*", "times": "3", "rev-vdW-DF2": [-1.65, 0.0, 5.2, 5.1, 5.1], "r²SCAN+rVV10": [-1.42, 0.0, 5.2, 5.1, 5.1], "optB88-vdW": [-1.7, 0.0, 5.2, 5.1, 5.1], "RPBE": [-1.24, 0.0, 5.2, 5.1, 5.1]}, {"step": "O2* → 2 O*, with no saddle by assumption", "times": "3", "note": "Many starts of O2* fell apart as they relaxed on the learned potential PET-MAD, so the simulation lets it split and rejoin with no saddle, beside any path that has one. DFT didn't test that.", "reaction_energy_eV": {"rev-vdW-DF2": -6.85, "r²SCAN+rVV10": -7.38, "optB88-vdW": -6.89, "RPBE": -6.29}}, {"step": "CO* + O* → CO2*", "times": "4", "values": "as above"}, {"step": "CO2* → CO2(g)", "times": "4", "values": "as above"}, {"step": "Mo* → Mo(s)", "reaction_energy_eV": {"rev-vdW-DF2": -1.12, "r²SCAN+rVV10": -1.18, "optB88-vdW": -1.03, "RPBE": -0.99}}]}]}, "competing_reactions": {"fastest_steps_of_each_reactant_and_ligand": {"Mo(CO)6*": [{"step": "Mo(CO)6* → Mo(CO)5* + CO*", "values": "as above"}, {"step": "Mo(CO)6* + O* → Mo(CO)5* + CO2*", "rev-vdW-DF2": [0.05, 1.72, -4.8, -1.6, 0.7], "r²SCAN+rVV10": [-0.01, 1.87, -6.4, -2.9, -0.4], "optB88-vdW": [0.17, 1.68, -4.4, -1.2, 1.0], "RPBE": [0.32, 1.51, -2.5, 0.3, 2.3], "bonds_at_the_saddle": "Mo–C 3.30 Å, C–O 1.74 Å", "log10_prefactor": 13.5}, {"step": "Mo(CO)6* → Mo(CO)6(g)", "rev-vdW-DF2": [4.69, 4.69, -30.9, -22.1, -16.0], "r²SCAN+rVV10": [5.26, 5.26, -37.0, -27.2, -20.3], "optB88-vdW": [4.4, 4.4, -27.9, -19.6, -13.8], "RPBE": [2.05, 2.05, -2.9, 1.0, 3.8], "log10_prefactor": 19.1}], "O2*": [{"step": "O2* → 2 O*", "rev-vdW-DF2": [-6.85, 0.08, 11.6, 11.7, 11.8], "r²SCAN+rVV10": [-7.38, 0.05, 11.9, 12.0, 12.1], "optB88-vdW": [-6.89, 0.08, 11.6, 11.8, 11.9], "RPBE": [-6.29, 0.14, 11.0, 11.2, 11.4], "bonds_at_the_saddle": "O–O 1.30 Å", "log10_prefactor": 12.4}, {"step": "O2* → O2(g)", "rev-vdW-DF2": [1.65, 1.65, -1.2, 1.7, 3.7], "r²SCAN+rVV10": [1.42, 1.42, 1.2, 3.7, 5.4], "optB88-vdW": [1.7, 1.7, -1.8, 1.2, 3.3], "RPBE": [1.24, 1.24, 3.1, 5.3, 6.8], "log10_prefactor": 16.2}], "NH3*": [{"step": "NH3* + N* → NH2* + NH*", "rev-vdW-DF2": [-0.63, 0.58, 7.3, 8.1, 8.7], "r²SCAN+rVV10": [-0.65, 0.62, 7.0, 7.8, 8.4], "optB88-vdW": [-0.62, 0.6, 7.1, 7.9, 8.5], "RPBE": [-0.45, 0.7, 6.1, 7.1, 7.8], "bonds_at_the_saddle": "N–H 1.22 Å, N–H 1.45 Å", "log10_prefactor": 13.2}, {"step": "NH3* → NH2* + H*", "rev-vdW-DF2": [-0.83, 0.76, 5.8, 6.9, 7.7], "r²SCAN+rVV10": [-0.9, 0.78, 5.7, 6.8, 7.6], "optB88-vdW": [-0.82, 0.82, 5.2, 6.4, 7.3], "RPBE": [-0.65, 0.92, 4.1, 5.5, 6.5], "bonds_at_the_saddle": "N–H 1.33 Å", "log10_prefactor": 13.6}, {"step": "NH3* → NH3(g)", "rev-vdW-DF2": [1.12, 1.12, 4.3, 6.2, 7.5], "r²SCAN+rVV10": [1.21, 1.21, 3.3, 5.4, 6.8], "optB88-vdW": [1.12, 1.12, 4.3, 6.2, 7.4], "RPBE": [0.67, 0.67, 9.1, 10.2, 10.8], "log10_prefactor": 16.0}], "CO*": [{"step": "CO* → C* + O*", "rev-vdW-DF2": [-1.73, 0.83, 3.9, 5.4, 6.4], "r²SCAN+rVV10": [-1.88, 0.9, 3.1, 4.7, 5.8], "optB88-vdW": [-1.71, 0.82, 4.0, 5.4, 6.4], "RPBE": [-1.4, 1.03, 1.8, 3.6, 4.9], "bonds_at_the_saddle": "C–O 1.88 Å", "log10_prefactor": 12.7}, {"step": "CO* → CO(g)", "rev-vdW-DF2": [1.97, 1.97, -4.7, -1.1, 1.4], "r²SCAN+rVV10": [2.17, 2.17, -6.7, -2.8, -0.1], "optB88-vdW": [1.91, 1.91, -4.0, -0.5, 1.8], "RPBE": [1.45, 1.45, 0.9, 3.5, 5.3], "log10_prefactor": 16.2}]}, "the_precursor_alone": {"about": "One dose and purge of the precursor on the clean face at 400 °C, in rev-vdW-DF2's simulation.", "gases_given_off_less_taken_up_per_nm2": {"CO(g)": 100000, "Mo(CO)6(g)": -17000, "CO2(g)": 0.017}, "left_on_each_nm2": {"O*": 7.1, "C2*": 3.3, "C*": 0.6}, "one_of_its_routes": "Mo(CO)6(g) → Mo(s) + 6 CO(g)", "steps": [{"step": "Mo(CO)6(g) → Mo(CO)6*", "values": "as above"}, {"step": "Mo(CO)6* → Mo(CO)5* + CO*", "values": "as above"}, {"step": "Mo(CO)5* → Mo(CO)4* + CO*", "values": "as above"}, {"step": "Mo(CO)4* → Mo(CO)3* + CO*", "values": "as above"}, {"step": "Mo(CO)3* → Mo(CO)2* + CO*", "values": "as above"}, {"step": "Mo(CO)2* → Mo(CO)* + CO*", "values": "as above"}, {"step": "Mo(CO)* → Mo* + CO*", "values": "as above"}, {"step": "CO* → CO(g)", "times": "6", "values": "as above"}, {"step": "Mo* → Mo(s)", "values": "as above"}]}, "by_thermodynamics": {"about": "Each reactant's most favourable overall reaction by itself or with the film, whatever its rate, among the calculated solids and this network's gases, by rev-vdW-DF2's free energy at 300 °C.", "Mo(CO)6": {"reaction": "14 Mo(s) + Mo(CO)6(g) → 6 Mo2C(s) + 3 MoO2(s)", "electronic energy, and free energy at 200, 300 and 400 °C with each gas at 1 bar, in eV": {"rev-vdW-DF2": [-12.88, -11.18, -10.78, -10.4], "r²SCAN+rVV10": [-13.41, -11.72, -11.31, -10.93], "optB88-vdW": [-13.02, -11.33, -10.93, -10.54], "RPBE": [-7.84, -6.15, -5.75, -5.36]}, "agreement": "The functionals agree on the sign at 300 °C, where they differ by up to 5.56 eV, or 57% of its mean size."}, "O2": {"reaction": "Mo(s) + O2(g) → MoO2(s)", "electronic energy, and free energy at 200, 300 and 400 °C with each gas at 1 bar, in eV": {"rev-vdW-DF2": [-6.27, -5.32, -5.13, -4.94], "r²SCAN+rVV10": [-6.48, -5.53, -5.34, -5.15], "optB88-vdW": [-6.56, -5.61, -5.42, -5.23], "RPBE": [-5.19, -4.23, -4.04, -3.86]}, "agreement": "The functionals agree on the sign at 300 °C, where they differ by up to 1.38 eV, or 28% of its mean size."}, "NH3": {"reaction": "2 Mo(s) + NH3(g) → Mo2N(s) + 3/2 H2(g)", "electronic energy, and free energy at 200, 300 and 400 °C with each gas at 1 bar, in eV": {"rev-vdW-DF2": [-0.29, -0.78, -0.82, -0.86], "r²SCAN+rVV10": [-0.12, -0.61, -0.64, -0.69], "optB88-vdW": [-0.35, -0.84, -0.88, -0.92], "RPBE": [0.37, -0.12, -0.16, -0.2]}, "agreement": "The functionals agree on the sign at 300 °C, where they differ by up to 0.72 eV, or 115% of its mean size."}}, "decomposition_in_the_gas": {"method": "Single points in Gaussian bases in our DFT code, on PBE0-D3(BJ) structures, for the single steps that a search with the learned potential OrbMol-v2 found likeliest. Saddles have transition-state theory's rates, and bonds that break without one a ceiling, from rejoining at every collision. The rates are for 10 Pa of the vapour in 100 Pa of N2, and are forward ones alone, so less is lost where the products rejoin. Surfaces, chains and routes of several steps aren't counted, and can be far faster. Against 5 measured rates of silanes' and aluminium alkyls' eliminations at high pressure, the rates were off by a mean factor of 18.1 in ωB97M-V, 19.8 in PBE0-D3(BJ) and 86.0 in r²SCAN-D4. As free-energy barriers, in ωB97M-V, 8 differences between them of over 0.2 eV (0.68 on average) were 29% off, and 100% had the right sign. So ωB97M-V missed our pass mark (tenfold, with differences under 50% off and 85% right in sign). No transition metal's rate was checked, nor the slowing at low pressure. These rates aren't in the simulation.", "Mo(CO)6": {"fastest_at_400_°C": "Mo(CO)6 → Mo(CO)5 + CO", "log10 of a ceiling on the calculated channels' forward rate per second at 200, 300 and 400 °C": {"ωB97M-V": [1.6, 4.4, 5.6], "PBE0-D3(BJ)": [0.0, 3.2, 5.1], "r²SCAN-D4": [0.0, 3.2, 5.1], "ωB97M(2)": [0.3, 3.5, 5.2], "CCSD(T)": [1.2, 4.1, 5.5]}}, "O2": {"fastest_at_400_°C": "O2 → 2 O", "log10 of a ceiling on the calculated channels' forward rate per second at 200, 300 and 400 °C": {"ωB97M-V": [-48.3, -38.7, -32.0], "PBE0-D3(BJ)": [-49.1, -39.4, -32.5], "r²SCAN-D4": [-51.4, -41.2, -34.1], "ωB97M(2)": [-47.9, -38.4, -31.7], "CCSD(T)": [-45.8, -36.6, -30.2]}}, "NH3": {"fastest_at_400_°C": "NH3 → NH2 + H", "log10 of a ceiling on the calculated channels' forward rate per second at 200, 300 and 400 °C": {"ωB97M-V": [-38.2, -29.6, -23.6], "PBE0-D3(BJ)": [-36.8, -28.6, -22.7], "r²SCAN-D4": [-36.3, -28.1, -22.3], "ωB97M(2)": [-38.4, -29.8, -23.8], "CCSD(T)": [-37.9, -29.4, -23.5]}}}}, "simulated_growth": {"about": "Simulated every 25 °C. Growth is the metal's atoms a nm² in the last cycle, and counts from 0.15. It's unlimited, as in chemical vapour deposition, if it's over 30 or if a dose of the precursor by itself still deposits over a quarter as much after 200 to 1,900 s of it, on the shared steps, which lack any traps or routes that this cycle's add. That deposit may then still be changing, by tenfold or more. What one reactant deposits otherwise is named at about that share, and etching is a net loss of the metal. Such rates assume an endless supply of gas. Self-limited growth needn't be saturated, since the cycle may clear the residues that stop a reactant by itself. A window is where growth is self-limited, the metal's share of the deposit is within 9 at.% of the film's, the precursor doesn't go on depositing with its residues, and no foreign solid is named. One is named only if it's favoured at the end of every dose (in unlimited growth, of the precursor's), among the elements and the incomplete set of compounds, nearly all binary, that were calculated. The face also has to hold over one atom a nm² of each of its foreign elements, even if only in whole ligands, so a solid may be favoured within a window too. Of several, the one that gains most for each of its atoms is named, though another may be more stable. Wherever growth passed those tests as self-limited, up to five cycles were also run with the precursor's dose 100 times as long, and likewise with that of any co-reactant with Al or Zn. The precursor's part of a deposit is its metal, and that co-reactant's is all the rest. Unless that part was then under 4.5 atoms a nm², or under 7.5 times the usual growth, whole runs followed with the dose 10 and 100 times as long, and one that swings gives its mean. A rise from one length to the next is steep if each usual dose's length adds over 0.15 atoms a nm², and over a quarter of the usual growth. Growth doesn't count as self-limited where that part passes 45 atoms a nm² (80 for the precursor on a metal, with a co-reactant of Si or B, or with one of Al or Zn where the precursor alone deposits under 0.15) with or after a steep rise, even if it then levels off. Where the hundredfold dose gave under 45, but over 13.5 and over 22.5 times the usual growth, a dose 1,000 times as long was run too, which counts only if its own rise is steep. All those runs start from the clean face, which a longer dose can poison sooner, so a rise can be missed. The amounts are given up to 400 °C, and not for the further runs. All four functionals put every checked deposition from a halide, a carbonyl or RuO4 too far uphill, by about half of its enthalpy's mean size, so a lack of growth, or etching, may be false even where they agree.", "doubt": "The precursor's carbon has no sink in the model's main runs, so any that stays shuts the face, and limits the growth by assumption. A lack of deposition by the precursor alone, or a window's upper end, is therefore no sign that it's stable. In the other limit, if its carbon can also become graphite with no barrier, which may be too easy, the precursor alone first goes on depositing at 125 °C in rev-vdW-DF2. Only bare C atoms and chains become graphite, so any other fragments can jam the face, and delay that by over 100 K. Near or below the simulated amounts of O*, DFT's layers rebuild the face or react, so their saturation is unsure, and a real face may go on reacting.", "rev-vdW-DF2": {"°C": [100, 150, 200, 250, 300, 350, 400], "Mo in a cycle": [2.3, 4.3, 70, 1200, 13000, 78000, 120000], "Mo from the precursor alone, with no sink for its carbon": [0.036, 1.8, 47, 840, 240, 1100, 2200], "the same if its residues can form solids": [0.04, 1.9, 55, 1000, 10000, 270, 140], "Mo from the precursor alone, if its residues can form solids, and its carbon graphite, with no barrier": [0.04, 1.9, 55, 1000, 10000, 270, 140], "atoms a nm² in a cycle with longer doses of Mo(CO)6": {"125 °C": {"times as long": [1, 10, 100], "Mo": [2.6, 4.5, 23]}}, "C left in broken ligands by its first dose": [0, 0.16, 3.0, 4.6, 4.6, 4.5, 7.1]}, "r²SCAN+rVV10": {"°C": [100, 150, 200, 250, 300, 350, 400], "Mo in a cycle": [2.3, 2.4, 7.5, 120, 1600, 13000, 62000], "Mo from the precursor alone, with no sink for its carbon": [0, 0.18, 5.0, 79, 850, 210, 1100], "the same if its residues can form solids": [0, 0.18, 5.0, 94, 1300, 9800, 1600], "Mo from the precursor alone, if its residues can form solids, and its carbon graphite, with no barrier": [0, 0.18, 5.0, 94, 1300, 9800, 1600], "C left in broken ligands by its first dose": [0, 0.096, 0.3, 2.7, 4.6, 4.5, 4.4]}, "optB88-vdW": {"°C": [100, 150, 200, 250, 300, 350, 400], "Mo in a cycle": [2.3, 9.4, 220, 3600, 36000, 130000, 74000], "Mo from the precursor alone, with no sink for its carbon": [0.1, 6.4, 170, 2700, 240, 1300, 2600], "Mo from the precursor alone, if its residues can form solids, and its carbon graphite, with no barrier": [0.1, 6.8, 180, 3000, 100, 32, 11], "C left in broken ligands by its first dose": [0, 0.42, 4.6, 4.6, 4.5, 7.0, 7.1]}, "RPBE": {"°C": [100, 150, 200, 250, 300, 350, 400], "Mo in a cycle": [110, 2600, 38000, 140000, 140000, 110000, 41000], "Mo from the precursor alone, with no sink for its carbon": [84, 1900, 130, 87, 83, 51, 91], "Mo from the precursor alone, if its residues can form solids, and its carbon graphite, with no barrier": [88, 1900, 140, 45, 22, 12, 7.6], "C left in broken ligands by its first dose": [0.14, 2.7, 2.3, 3.9, 3.9, 3.6, 3.5]}, "rev-vdW-DF2, if every adsorbate crowds every other": {"50 to 75 °C": "no growth of Mo, with solid MoO2 favoured", "100 °C": "no growth of Mo, with solid C favoured", "125 to 250 °C": "no growth of Mo, with solid MoO2 favoured", "275 to 300 °C": "no growth of Mo, with solid MoO2 favoured; the precursor by itself deposits more if its residues can form Mo2C", "325 to 650 °C": "no growth of Mo, with solid MoO2 favoured"}}, "one_simulated_cycle": {"about": "Cycle 3 of rev-vdW-DF2's simulation at 100 °C, on each nm². Only the largest amounts are given.", "doses": [{"dose": "Mo(CO)6", "gases_given_off_less_taken_up": {"CO2(g)": 8.4, "CO(g)": 2.7, "Mo(CO)6(g)": -2.3}, "left_after_its_purge": {"O*": 14, "Mo(CO)4*": 2.2}}, {"dose": "O2", "gases_given_off_less_taken_up": {"O2(g)": -5.5, "CO2(g)": 2.5}, "left_after_its_purge": {"O*": 16, "CO2*": 6.4}}, {"dose": "NH3", "gases_given_off_less_taken_up": {"CO2(g)": 0.043, "O2(g)": 0.022}, "left_after_its_purge": {"O*": 16, "CO2*": 6.3}}]}, "simulated_window_up_to_400_°C": {"rev-vdW-DF2": "none", "r²SCAN+rVV10": "none", "optB88-vdW": "none", "RPBE": "none", "agreement": "No functional has one.", "rev-vdW-DF2, if every adsorbate crowds every other": "none", "self-limited growth, without the window's other conditions": {"rev-vdW-DF2": "50 to 125 °C", "r²SCAN+rVV10": "50 to 150 °C", "optB88-vdW": "50 to 100 °C", "RPBE": "none"}}}